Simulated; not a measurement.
{"formula": "Ca5Zn2Sn", "space_group": "I4/mcm", "property": "magnetic ground state among collinear orders", "method": {"name": "r²SCAN", "program": "dft", "known_error": "On metals with no moment on V to Ni or in an f shell in our tests, it told rightly whether a magnet has a net moment or is an antiferromagnet in 4 of 7, gave moments to 7 of 18 that have no magnetic order, and made weak magnets' moments several times too large. Its competing phases and elements may have used any of our builds. Put on one zero, their energies agreed within 0.13 meV per atom in nine of ten, but about one magnetic run in fifty ended in another state."}, "notes": ["The values with spin–orbit coupling rest on a further run, with no atom moved and the spins started along c. All the others leave it out.", "The polarisation is averaged over about 0.1 eV."], "caution": "Some of these results are doubtful; see the notes after them.", "structure": {"cell": {"a": 7.957, "c": 15.106}, "sites": [["Ca", "4c", 0, 0, 0], ["Ca", "16l", 0.1773, 0.6773, 0.1428], ["Zn", "8h", 0.3902, 0.8902, 0], ["Sn", "4a", 0, 0, 0.25]], "relaxed_in": "r²SCAN", "starting_structure": "a calculated one from the Alexandria database"}, "values": {"magnetic_order": "ferromagnetic", "kind_of_order_is_decided_in_this_method": false, "net_moment_μB_per_formula_unit": 0.39, "magnetisation_T": 0.019, "spin_polarisation_at_fermi_level_percent": 22, "with_spin_orbit": {"net_spin_moment_μB_per_formula_unit": 0.43}, "without_it_on_the_same_k_points": {"net_spin_moment_μB_per_formula_unit": 0.43}, "list_of_orders": [{"order": "parallel spins", "energy_meV_per_magnetic_atom": 0}, {"order": "no moments", "energy_meV_per_magnetic_atom": 2.5}]}, "ground_state": {"method": "r²SCAN", "program": "dft", "energy_above_hull_meV_per_atom": 8}, "notes_on_the_results": {"notes": ["By their coarse meshes of k-points, the list's energies can be several meV off.", "The magnetic order is undecided, since the lowest states are too close to rank with confidence. One of them has no moments, and the values are for another. The moment lies between the atoms. DFT often gives a metal weak moments that the real one lacks, so this one's may not be real.", "This is the lowest state found from seven collinear starts. The list's distances and energies, per magnetic atom, are from rougher runs with fewer k-points, on the structure relaxed from parallel spins. With the full k-points, and relaxed only where that promised a gain, the best other state lies 2.3 meV per magnetic atom higher. Most of the moment lies outside the spheres of the atoms that count as magnetic, so these energies aren't couplings between those atoms' spins. The atoms that count as magnetic here are 4/5 of the Ca and all of the Sn."]}}